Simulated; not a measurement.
{"formula": "TlIn2TaCl8", "space_group": "P-1", "property": "electric field gradients and quadrupole couplings", "method": {"name": "r²SCAN+rVV10", "program": "dft", "known_error": "In our tests on 74 crystals, 83 quadrupole couplings of various elements lay typically 10% from the measured ones, and within 25% four times in five, though small ones can be far off."}, "notes": ["The gradients are for atoms at rest. Vzz is the tensor's principal value of largest size. A coupling is the size of eQVzz/h, for the isotope's tabulated quadrupole moment Q (Stone, IAEA, INDC(NDS)-0833, 2021). A site's number counts its element's sites in the structure's order.", "Spin–orbit coupling is left out, which can move the gradients at and beside Tl, In and Ta. In our tests it moved some heavy elements' by next to nothing, and Bi's in Bi₂Se₃ by over half.", "We haven't compared a gradient at Tl with measurement, so the known error doesn't cover it.", "The remaining notes are on the crystal's structure and ground state.", "The gap of a halide in r²SCAN+rVV10 is typically 25 to 35% too narrow, by our tests."], "caution": "Some of these results are doubtful; see the notes after them.", "values": {"sites": {"Tl": {"Vzz_1e21_V_per_m2": -14.1, "asymmetry": 0.81}, "In": {"Vzz_1e21_V_per_m2": -11.3, "asymmetry": 1.0, "isotope": "115In", "quadrupole_coupling_size_MHz": 212, "highest_NQR_line_MHz": 32.3}, "Ta": {"Vzz_1e21_V_per_m2": -12.2, "asymmetry": 0.53, "isotope": "181Ta", "quadrupole_coupling_size_MHz": 934, "highest_NQR_line_MHz": 194}, "Cl1": {"Vzz_1e21_V_per_m2": 7.73, "asymmetry": 0.36, "Vzz_axis": "towards a neighbouring Ta", "isotope": "35Cl", "quadrupole_coupling_size_MHz": 15.3, "highest_NQR_line_MHz": 7.79}, "Cl2": {"Vzz_1e21_V_per_m2": 7.79, "asymmetry": 0.68, "Vzz_axis": "towards a neighbouring Ta", "isotope": "35Cl", "quadrupole_coupling_size_MHz": 15.4, "highest_NQR_line_MHz": 8.26}, "Cl3": {"Vzz_1e21_V_per_m2": 6.28, "asymmetry": 0.26, "Vzz_axis": "towards a neighbouring Ta", "isotope": "35Cl", "quadrupole_coupling_size_MHz": 12.4, "highest_NQR_line_MHz": 6.27}, "Cl4": {"Vzz_1e21_V_per_m2": -4.36, "asymmetry": 0.47, "Vzz_axis": "at 75° to its shortest bond (to In)", "isotope": "35Cl", "quadrupole_coupling_size_MHz": 8.61, "highest_NQR_line_MHz": 4.46}}}, "structure": {"cell": {"a": 6.535, "b": 6.618, "c": 8.669, "alpha": 74.52, "beta": 78.36, "gamma": 87.71}, "sites": [["Tl", "1a", 0, 0, 0], ["In", "2i", 0.494, 0.4473, 0.2543], ["Ta", "1b", 0, 0, 0.5], ["Cl", "2i", 0.0199, 0.2778, 0.2562], ["Cl", "2i", 0.1303, 0.2346, 0.6219], ["Cl", "2i", 0.3394, 0.9056, 0.4025], ["Cl", "2i", 0.4081, 0.7541, -0.0102]], "relaxed_in": "r²SCAN+rVV10", "starting_structure": "a calculated one from the Alexandria database"}, "ground_state": {"method": "r²SCAN+rVV10", "program": "dft", "energy_above_hull_meV_per_atom": 69, "magnetic_order": "none"}, "notes_on_the_results": {"notes": ["By Löwdin's projections, Cl1's p orbital along the axis of Vzz holds 1.70 electrons, and the two across it 1.82 each on average; Cl2's p orbital along the axis of Vzz holds 1.69 electrons, and the two across it 1.82 each on average; Cl3's p orbital along the axis of Vzz holds 1.69 electrons, and the two across it 1.80 each on average. These counts move charge from anions to cations, so they compare only between sites with like neighbours, and to about 0.03 electron. In our tests an imbalance of under 0.2 electron followed the gradient poorly.", "Where the asymmetry is near 1, Vzz's sign and axis say little."]}, "run_times": {"this_property": ["r²SCAN+rVV10 single point with electric field gradients (12 atoms, 120 k-points): 16 s on 16 vCPUs (Intel Xeon).", "r²SCAN+rVV10 single point (12 atoms, 120 k-points): 19 s on 16 vCPUs (Intel Xeon).", "Together these used 9.3 vCPU-minutes."]}}